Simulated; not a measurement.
{"formula": "SrLaMgTaO6", "space_group": "Pc", "property": "surface energy and band edges", "of": {"face": "(0 1 0)", "termination": "O, with O at 0.09 Å and La at 1.11 Å beneath it as cut"}, "method": {"name": "r²SCAN on a slab, with HSE06 for the band edges that are marked so", "program": "dft", "known_error": "In our tests on ten faces, ionisation energies were on average 0.4 eV off in HSE06 and 0.8 in r²SCAN, and up to 1.1 and 1.7 too low (MgO), and seven faces' affinities 0.3 and 0.4 eV off on average, and up to 0.9 and 1.2; the surface energy is untested."}, "notes": ["Those differ slightly, which adds to the error of any difference between the runs, and can by itself fail a check.", "The band edges are the crystal's own, and leave out the face's states in the gap.", "The cut breaks 13.4 La–O (2.56 to 2.69 Å), 4.5 Mg–O (2.09 Å), 4.5 Sr–O (3.10 Å) and 4.5 Ta–O (1.99 Å) bonds per nm², for the two new faces together.", "The slab is bare and stoichiometric. A learned potential (PET-OMat) chose its cut and starting positions, from which r²SCAN relaxed it, with its middle held. A reconstruction may have been missed.", "The values leave out spin–orbit coupling.", "The remaining notes are on the crystal's structure and ground state.", "In a wide-gap oxide of Ti, V, Nb, Ta, Mo or W, the gap in r²SCAN is typically 0 to 15% below the measured edge of absorption, by our tests."], "caution": "Some of these results are doubtful; see the notes after them.", "structure": {"cell": {"a": 5.629, "b": 5.666, "c": 9.751, "beta": 125.24}, "sites": [["Sr", "2a", 0, 0.2248, 0], ["La", "2a", 0.4856, 0.2854, 0.4982], ["Mg", "2a", 0.2448, 0.248, 0.7501], ["Ta", "2a", 0.7448, 0.247, 0.2497], ["O", "2a", 0.0004, 0.4804, 0.7882], ["O", "2a", 0.068, 0.0427, 0.2914], ["O", "2a", 0.4407, 0.4652, 0.2169], ["O", "2a", 0.5013, 0.0345, 0.7092], ["O", "2a", 0.5651, 0.2691, 0.0067], ["O", "2a", 0.9074, 0.2355, 0.4943]], "relaxed_in": "r²SCAN", "starting_structure": "a calculated one from the Materials Project", "slab": {"atoms": 60, "thickness_A": 17.0, "surface_cell": {"a": 5.63, "b": 7.96, "gamma": 90.0}}}, "values": {"surface_energy_J_per_m2": 1.44, "ionisation_energy_eV": 6.73, "electron_affinity_eV": 2.09, "ionisation_energy_hse06_eV": 7.45, "electron_affinity_hse06_eV": 1.62, "gap_at_face_eV": 3.75, "filled_surface_states_above_valence_top_eV": 0.89, "tensile_surface_stress_averaged_over_directions_N_per_m": 0.6, "outer_atoms_move_out_from_slab_middle_A": {"O": -0.31}}, "ground_state": {"method": "r²SCAN", "program": "dft", "energy_above_hull_meV_per_atom": 0, "magnetic_order": "none"}, "notes_on_the_results": {"notes": ["Relaxing forms new La–O bonds of 2.12 Å in place of severed ones.", "The surface stress isn't converged with thickness: a thinner slab gives 0.4 N/m.", "Another cut of this face gives 1.38 J/m²."]}, "run_times": {"this_property": ["The learned potential PET-OMat, first guess at the structure, which DFT may not use (20 atoms): 13 s on 4 vCPUs (Intel Xeon).", "The learned potential PET-OMat, screening and relaxations of candidate slabs, 4 runs (at most 128 atoms): from 1.8 min (1 face) to 13 min (14 faces) on 16 vCPUs (AMD EPYC), summing to 24 min.", "r²SCAN relaxation in a fixed cell, 2 runs (40 atoms, 9 k-points, cell with vacuum, 7 steps): 84 s to 1.7 min each on 4 vCPUs.", "r²SCAN single point, 5 runs: from 17 s (20 atoms, 60 k-points) to 96 s (40 atoms, 12 k-points, cell with vacuum) on 4 vCPUs (Intel Xeon), summing to 3.8 min.", "r²SCAN relaxation in a fixed cell, 4 runs (9 k-points, cell with vacuum): from 32 s (60 atoms, 6 steps) to 54 s (60 atoms, 8 steps) on 16 vCPUs (AMD EPYC), summing to 2.6 min.", "r²SCAN single point, 13 runs: from 12 s (40 atoms, 6 k-points, cell with vacuum) to 6.3 min (100 atoms, 60 k-points, cell with vacuum) on 16 vCPUs, summing to 17 min.", "r²SCAN single point, 3 runs: from 22 s (20 atoms, 4×4×4 k-mesh) to 32 s (40 atoms, 6 k-points, cell with vacuum) on 4 vCPUs (AMD EPYC), summing to 85 s.", "r²SCAN single point with band energies, 3 runs (60 atoms, 12 k-points, bands at 29 k-points, cell with vacuum): 69 to 83 s each on 16 vCPUs (AMD EPYC), summing to 3.9 min.", "r²SCAN single point with band energies, 2 runs (20 atoms, bands at 1 k-point): 12 s (24 k-points) and 15 s (36 k-points) on 4 vCPUs (AMD EPYC).", "HSE06 single point with band energies (20 atoms, 24 k-points, bands at 2 k-points): 25 s on 16 vCPUs (AMD EPYC).", "HSE06 single point, 3 runs (40 atoms, 6 k-points, cell with vacuum): 34 to 69 s each on 16 vCPUs (AMD EPYC), summing to 2.9 min.", "r²SCAN single point, 2 runs (60 atoms, cell with vacuum): 2.2 min (16 k-points) and 11 min (100 k-points) on 16 vCPUs (AMD EPYC).", "Together these used 18 vCPU-hours.", "These runs were for 6 cuts of its faces together."]}}